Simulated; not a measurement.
{"formula": "LaPd2PtP", "space_group": "P4/nmm", "property": "plasma frequency and Fermi velocity", "method": {"name": "r²SCAN", "program": "The DFT code and BoltzTraP2 26.3.1", "known_error": "In our tests on 28 metals, its plasma frequencies missed the measured ones by 13% in the median and were mostly too high, most of all in the magnets Fe and FeSn, at 1.7 and 2.6 times the measured."}, "notes": ["BoltzTraP2 interpolated the bands from 120 irreducible k-points. The sums over the Fermi surface are at 300 K, without spin–orbit coupling. The plasma frequency is Drude's, unscreened. All electrons are taken to have one mean free path λ, which isn't calculated. Correlations that make electrons heavier are left out."], "structure": {"origin_choice": 2, "cell": {"a": 5.804, "c": 5.505}, "sites": [["La", "2a", 0.75, 0.25, 0], ["Pd", "4e", 0, 0, 0.5], ["Pt", "2c", 0.25, 0.25, 0.1485], ["P", "2c", 0.25, 0.25, 0.7272]], "relaxed_in": "r²SCAN", "starting_structure": "a calculated one, made by putting other elements into a structure from the Materials Project or the Crystallography Open Database and relaxing it with the learned potential PET-OMat"}, "values": {"plasma_frequency_eV": 3.43, "rms_fermi_velocity_1e5_m_per_s": 4.69, "resistivity_times_mean_free_path_1e-16_ohm_m2": 20.8, "lowest_plasma_frequency_eV": 3.23, "highest_plasma_frequency_eV": 3.8, "resistivity_times_mean_free_path_along_best_axis_1e-16_ohm_m2": 18.6, "resistivity_times_mean_free_path_along_worst_axis_1e-16_ohm_m2": 22.2}, "ground_state": {"method": "r²SCAN", "program": "dft", "energy_above_hull_meV_per_atom": 0, "magnetic_order": "none"}, "notes_on_the_results": {"notes": ["The plasma frequency is 3.23 eV in the ab plane and 3.80 along c, with a root mean square of 3.43. On their own k-mesh, these sums have 0.38 states per eV and atom at the Fermi level.", "The resistivity times λ is 22.2 × 10⁻¹⁶ Ω m² in the ab plane and 18.6 along c, with a harmonic mean of 20.8."]}, "run_times": {"this_property": ["r²SCAN single point with band energies (10 atoms, 250 k-points, bands at 54 k-points): 18 s on 4 vCPUs (AMD EPYC).", "r²SCAN single point with band energies, 2 runs (10 atoms, 250 k-points): 11 s (bands at 120 k-points) and 20 s (bands at 320 k-points) on 16 vCPUs (AMD EPYC).", "BoltzTraP2, band interpolation and Boltzmann transport, 2 runs (10 atoms, 4 bands): 5 s (54 irreducible k-points) and 5 s (120 irreducible k-points) on 4 vCPUs (AMD EPYC).", "Together these used 10 vCPU-minutes."]}}